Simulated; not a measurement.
{"film": "amorphous In–Ga oxide (In:Ga = 1:5)", "defect": "one added H", "method": "Plane-wave PAW DFT in VASP 6.6.1, with the potentials In_d, Ga_d_GW, Zn, O and H, at 450 eV, in a periodic amorphous cell of about 72 metal atoms, made self-consistent at the one k-point (¼, ¼, ¼). Each run begins with a rough one in PBEsol, which in a charged cell gives a BRMIX warning, as it starts from neutral atoms. Every run is a single point at a structure that r²SCAN relaxed in our DFT code, in a cell that a learned potential had quenched. A defect's structure is a minimum from a search about one site. It needn't be the lowest there, nor its charge the stable one. The cell has one defect for about 100 O, and a uniform background cancels any charge. Its O are matched to the perfect film's by the least movement, which also names any vacant site, and a distance from the defect is from the nearest of that site and its H. r²SCAN and LAK are meta-GGAs, and HSE06 is a screened hybrid. A quadrupole coupling, as NMR sees it, is C_Q = eQV_zz/h, where V_zz is the largest principal value in size of the electric field gradient at the nucleus, with the atoms at rest and no spin. η is that tensor's asymmetry, from 0 to 1, and near 1 the sign of C_Q means little. Q is 2.85783 for ²H, −25.58 for ¹⁷O, 772 for ¹¹⁵In, 107 for ⁷¹Ga and 122 for ⁶⁷Zn, in mb (Pyykkö, Mol. Phys. 116, 1328, 2018), the last good to 8%. The cores are frozen, so their polarisation is left out. The atoms described are any H, any hydroxyl's O, the nearest metal to any H on metal and, where electrons are trapped, the nearby metal or pair of metals whose spheres gain most s electrons in r²SCAN. Beside an H, those must also match the metals that hold the electrons in our DFT code. If that leaves no O or no metal, the most changed one is added, which is that within 4 Å whose 1s level the defect moves most, up or down. In, Ga and Zn count as bonded to O within 2.65, 2.35 and 2.5 Å, and to H within 2.45, 2.2 and 2.25, and H to O within 1.3.", "film's_making": "The film is modelled by 8 cubic, periodic and stoichiometric cells of 180 atoms, with no surface and no hydrogen of their own. A learned potential cooled each from a melt, at 10 K/ps from 1,900 to 700 K, at no pressure. r²SCAN relaxed the cells to zero pressure, though a cube keeps a shear stress of about 1 GPa, and aged them: it put a vacancy (neutral, and +2) or a proton at each O, or a hydride beside each metal atom, relaxed, undid that and relaxed again, and kept any form that was over 0.04 eV lower with no O–O or metal–metal bond. A wider search can still find lower ones. A sputtered or ALD film isn't made so, and its structure may differ.", "known_errors": "Against PySCF's r²SCAN with all electrons in 11 small molecules, the gradients at In, Ga and Zn were on average 10 to 12% too small with the usual potentials, and 2 to 4% with semicore ones, which free the next s and p shells. With either they were about 4% too small at O, and 3% too large at H. In four cells of amorphous InGaZnO₄, semicore potentials raised In's by 10%, Ga's by 9% and Zn's by 4%. No value here is corrected for that. In five defects' cells with the usual potentials, a cutoff of 600 eV or four k-points moved an element's in r²SCAN by under 1% on average. No larger cell was tried, and no second code has repeated a film.", "lab_check": "Against seven measured couplings of Zn, Ga and O in crystalline oxides and hydroxides, r²SCAN's median miss was 20%, which misses our bar of 15%, LAK's 20% and HSE06's 18%. r²SCAN's were 20 to 26% too small at three Ga, 43% at the one Zn, and up to 17% too large at three O. With semicore potentials, which we tried afterwards, its median miss was 18%. We found none at In or H, or in a film.", "series": "Quadrupole couplings: added H atoms in amorphous In–Ga oxide (In:Ga = 1:5)", "cell": {"name": "cell 6, site 101", "atoms_with_no_defect": "In12 Ga60 O108", "side_Å": 13.13, "film's_density_g/cm³": 5.5}, "charge": "−1", "hydrogen_is": "H on metal", "atoms_within_4_Å_of_the_defect_or_described_below,_by_their_numbers_in_this_cell,_xyz_in_Å": "H 180: 0.00 0.00 0.00; Ga 58: 1.57 -0.06 0.02; Ga 47: -0.57 0.40 -2.24; O 91: 1.23 -0.50 -2.03; O 92: -1.64 1.05 1.47; Ga 37: -0.21 0.21 2.42; O 108: 1.51 0.77 1.84; O 85: -1.99 0.95 -1.18; O 122: -0.38 -1.56 2.30; Ga 55: -2.82 0.01 0.35; O 137: 2.19 -1.67 0.80; Ga 34: 0.59 -2.65 1.26; O 170: 0.54 2.05 -2.15; O 75: -2.53 -1.86 0.01; O 146: -1.08 -1.39 -2.65; O 101: 0.08 -3.17 -0.45; O 174: 3.03 0.91 -0.62; Ga 17: -1.43 2.81 0.93; O 105: 0.27 3.52 0.51; In 9: 0.69 -2.54 -2.50; In 10: 2.36 1.17 -2.65; Ga 71: -2.59 -1.97 -1.86; Ga 48: 0.69 3.62 -1.26", "about_this_form": ["This form came from a search for H on metal, which usually isn't the lowest at this charge: in r²SCAN a hydroxyl beside a metal–metal bond is often lower."], "nuclei": [{"nucleus": "²H of atom 180", "is": "an H on metal", "neighbours_(and_how_many_O_each_metal_has)": "Ga at 1.57 Å (4 O); nearest O at 2.43 and 2.43 Å", "C_Q_MHz": {"r²SCAN": 0.068, "LAK": 0.07, "HSE06": 0.068}, "η": {"r²SCAN": 0.3, "LAK": 0.31, "HSE06": 0.3}}, {"nucleus": "¹⁷O of atom 108", "is": "the most changed O within 4 Å", "neighbours_(and_how_many_O_each_metal_has)": "Ga at 1.88 Å (5 O), Ga at 1.91 Å (4 O), Ga at 2.00 Å (4 O)", "from_the_defect_Å": 2.5, "in_the_perfect_film": "Ga at 1.88 Å (4 O), Ga at 1.94 Å (4 O), Ga at 1.95 Å (5 O)", "moved_from_there_Å": 0.39, "in_the_perfect_film_in_r²SCAN": {"C_Q_MHz": 6.08, "η": 0.12}, "C_Q_MHz": {"r²SCAN": 4.77, "LAK": 4.47, "HSE06": 4.92}, "η": {"r²SCAN": 0.87, "LAK": 0.88, "HSE06": 0.89}}, {"nucleus": "⁷¹Ga of atom 58", "is": "the nearest metal to an H on metal", "neighbours": "O at 1.87, 1.90, 2.00 and 2.12 Å; H at 1.57 Å; nearest metal Ga at 3.00 Å", "from_the_defect_Å": 1.57, "in_the_perfect_film": "O at 1.81, 1.83, 1.88 and 1.88 Å; nearest metal Ga at 3.05 Å", "moved_from_there_Å": 0.34, "in_the_perfect_film_in_r²SCAN": {"C_Q_MHz": 22.5, "η": 0.49}, "C_Q_MHz": {"r²SCAN": -27.4, "LAK": -27.6, "HSE06": -28.2}, "η": {"r²SCAN": 0.38, "LAK": 0.38, "HSE06": 0.38}}], "other_atoms_within_4_Å": {"columns": "the atom (and its neighbours), its distance from the defect in Å, C_Q in MHz in the perfect film in r²SCAN, the same here in r²SCAN, LAK and HSE06, and η here in r²SCAN", "rows": ["Ga 47 (5 O) 2.35 9.3 15.4 15.6 15.8 0.41", "O 91 (In2Ga2, was InGa2) 2.43 5.20 -2.00 -1.92 -2.09 0.92", "O 92 (Ga3) 2.43 5.63 5.79 5.53 5.92 0.32", "Ga 37 (4 O) 2.44 -17.2 -16.5 -16.4 -17.2 0.21", "O 85 (Ga3) 2.50 5.53 5.61 5.38 5.76 0.41", "O 122 (Ga2) 2.81 -5.76 -5.90 -5.53 -6.09 0.57", "Ga 55 (5 O) 2.84 14.6 14.7 14.8 15.2 0.72", "O 137 (Ga3) 2.87 5.46 5.15 4.83 5.27 0.46", "Ga 34 (4 O) 3.00 21.2 -20.3 -20.2 -21.3 0.85", "O 170 (InGa2) 3.02 5.01 4.57 4.25 4.73 0.59", "O 75 (Ga3) 3.14 4.82 4.63 4.40 4.73 0.17", "O 146 (InGa2) 3.18 4.64 4.61 4.27 4.80 0.06", "O 101 (InGa2) 3.20 5.37 5.59 5.26 5.76 0.75", "O 174 (InGa2) 3.22 5.99 5.67 5.31 5.87 0.89", "Ga 17 (4 O) 3.29 23.9 24.7 24.9 25.7 0.73", "O 105 (Ga3) 3.57 5.20 4.93 4.57 5.17 0.53", "In 9 (6 O) 3.63 -155 158 156 166 0.94", "In 10 (5 O, was 6 O) 3.74 273 345 341 362 0.72", "Ga 71 (4 O) 3.75 -19.9 -21.0 -20.9 -21.8 0.34", "Ga 48 (4 O) 3.90 -12.0 -8.4 -8.4 -8.7 0.64"]}, "run_times": ["r²SCAN ground state, with core levels and field gradients, in VASP, 2 runs (180 to 181 atoms): 748 to 786 s each on 16 vCPUs (AMD EPYC, Intel Xeon).", "LAK ground state, with core levels and field gradients, in VASP (181 atoms): 554 s on 16 vCPUs (Intel Xeon).", "HSE06 ground state, with core levels and field gradients, in VASP (181 atoms): 3,440 s on 16 vCPUs (AMD EPYC)."]}